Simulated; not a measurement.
{"formula": "In2USnO8", "space_group": "Cmmm", "property": "band gap", "method": {"name": "HSE06, without phonons or spin–orbit coupling, but for the values that name the coupling", "program": "dft", "known_error": "In our three tests on gaps that end in an empty f level, HSE06 without spin–orbit coupling lay 0 to 1.1 eV above the measured optical gap."}, "notes": ["HSE06's band edges were sought on its k-mesh, at points where the ground state's bands lie at or near their edges, and where its own levels pointed to a narrower gap. So a place that symmetry doesn't fix is usually taken from those bands, and is only rough.", "The change that spin–orbit coupling makes to the gap is from HSE06 made self-consistent with it.", "Coordinates of k are in the reciprocal axes of the conventional cell."], "values": {"band_gap_eV": 3.58, "gap_type": "indirect", "valence_top_at": "Γ", "conduction_bottom_at": "zone-boundary point k = (0, 1, 0)", "least_direct_gap_eV": 3.64, "least_direct_gap_at": "near k = (0.5, 0, 0)", "band_gap_with_spin_orbit_eV": 3.39, "gap_type_with_spin_orbit": "indirect, but nearly direct", "least_direct_gap_with_spin_orbit_eV": 3.41}, "structure": {"cell": {"a": 6.782, "b": 6.997, "c": 6.653}, "sites": [["In", "4k", 0, 0, 0.2596], ["U", "2b", 0.5, 0, 0], ["Sn", "2c", 0.5, 0, 0.5], ["O", "4g", 0.1989, 0, 0], ["O", "4h", 0.2054, 0, 0.5], ["O", "8n", 0, 0.3116, 0.2488]], "relaxed_in": "r²SCAN", "starting_structure": "a calculated one from the Alexandria database"}, "ground_state": {"method": "r²SCAN", "program": "dft", "energy_above_hull_meV_per_atom": 34, "band_gap_eV": 1.98, "band_gap_with_spin_orbit_eV": 1.83, "magnetic_order": "none"}, "run_times": {"this_property": ["HSE06 single point with band energies, 2 runs (12 atoms): 23 s (32 k-points, bands at 1 k-point) and 71 s (64 k-points, bands at 4 k-points) on 16 vCPUs (Intel Xeon).", "HSE06+SOC single point with band energies (12 atoms, 32 k-points, bands at 1 k-point): 2.4 min on 16 vCPUs (Intel Xeon).", "Together these used 64 vCPU-minutes."]}}